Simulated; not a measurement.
{"formula": "RhP3O9", "space_group": "Cc", "property": "Bader charges", "method": {"name": "r²SCAN, with Bader's analysis of the density", "program": "our DFT code", "known_error": "In our tests on over 100 crystals, our DFT code's and VASP's mean charges of an element differed by 0.01 e in the median, and by about 0.3 e at most, in perchlorates, where our DFT code's match a calculation with all the electrons."}, "notes": ["Sites are numbered by element in the order of the structure's list, and are given only where an element's atoms differ by 0.05 e or more.", "A Bader charge is not an oxidation state: in a salt it's usually smaller, and in an alloy it also counts how the atoms share the space.", "Our own script averages the atoms' charges, and gives any maximum of the density on a bond between two like atoms of a non-metal or metalloid to those atoms.", "The remaining notes are on the crystal's structure and ground state.", "A crystal with this formula and space group has been made, but this one began from another, predicted structure, and needn't have the same arrangement of atoms.", "In our tests on compounds of Rh, Ir, Pd, Pt or Au with oxygen or a halogen, the gap in r²SCAN was typically 30 to 50% narrower than HSE06's, which may itself be too wide."], "caution": "The crystal's structure or ground state is in some doubt; see the notes after the results.", "values": {"mean_charges_e": {"Rh": 1.62, "P": 3.9, "O": -1.48}, "charges_of_unlike_sites_e": {"O1": -1.41, "O2": -1.42, "O3": -1.42, "O4": -1.6, "O5": -1.61, "O6": -1.6, "O7": -1.43, "O8": -1.43, "O9": -1.42}, "mean_basin_volumes_Å3": {"Rh": 11.8, "P": 2.9, "O": 15.2}}, "structure": {"cell": {"a": 13.039, "b": 6.48, "c": 9.329, "beta": 126.49}, "sites": [["Rh", "4a", 0, 0.2409, 0], ["P", "4a", 0.1356, 0.1009, 0.8198], ["P", "4a", 0.2444, 0.45, 0.7397], ["P", "4a", 0.3629, 0.0876, 0.6782], ["O", "4a", 0.0228, 0.1119, 0.8239], ["O", "4a", 0.12, 0.0282, 0.1757], ["O", "4a", 0.1543, 0.4129, 0.0863], ["O", "4a", 0.1686, 0.3257, 0.7945], ["O", "4a", 0.2627, 0.0413, 0.0057], ["O", "4a", 0.2849, 0.2889, 0.6534], ["O", "4a", 0.3547, 0.4592, 0.4106], ["O", "4a", 0.391, 0.0232, 0.3381], ["O", "4a", 0.475, 0.1406, 0.6795]], "relaxed_in": "r²SCAN", "starting_structure": "a calculated one from the Alexandria database"}, "ground_state": {"method": "r²SCAN", "program": "our DFT code", "energy_above_hull_meV_per_atom": 18, "magnetic_order": "none"}, "notes_on_the_results": {"notes": ["The remaining notes are on the crystal's structure and ground state.", "The crystal lies 18 meV per atom above another structure of this formula, one built by analogy with a form of IrP₃O₉, in space group P-1."]}, "run_times": {"this_property": ["Our DFT code, r²SCAN single point with Bader charges (26 atoms, 144 k-points): 32 s on 16 vCPUs (AMD EPYC)."]}}